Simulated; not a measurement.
{"formula": "Ca2SnBiN", "space_group": "P4/mmm", "property": "optical response and colour of a metal", "method": {"name": "r²SCAN", "program": "dft", "known_error": "In our tests on 21 metals, its reflectance near 633 nm missed the measured one by 4 percentage points in the median, but by 19 to 28 in copper, TiN and AuAl₂, and in an earlier test by 38 in VN."}, "notes": ["The spectrum is that of independent particles, without local fields or spin–orbit coupling. The free electrons' damping isn't calculated, but taken as 0.1 eV. The transitions between bands are smeared by 0.1 eV, and their lifetimes, which would smooth peaks and dips, are left out.", "A reflectance is a flat surface's at normal incidence, and the colour is that of its mirror reflection in daylight. They and ε are means over polarisations. The film is free-standing and has that mean ε, and the sunlight is AM1.5G. The sphere is far smaller than the wavelength, and a value for a range is a mean over photon energy.", "The lowest plasmon is taken as the first energy at which ε₁ rises through zero with an ε₂ under 2, or under 5 if that zero is sharp. The strongest peak of energy loss can lie far higher. Over 8 eV ε₁ often grazes zero, so the plasmon can be many eV wide, and another zero could have counted. Its energy hasn't been tested against measurement."], "structure": {"cell": {"a": 4.953, "c": 4.694}, "sites": [["Ca", "2e", 0, 0.5, 0.5], ["Sn", "1a", 0, 0, 0], ["Bi", "1c", 0.5, 0.5, 0], ["N", "1b", 0, 0, 0.5]], "relaxed_in": "r²SCAN", "starting_structure": "a calculated one from the Alexandria database"}, "values": {"unscreened_plasma_energy_of_free_electrons_eV": 3.89, "least_unscreened_plasma_energy_over_polarisations_eV": 3.81, "polarisation_of_plasmon_and_onset": "none, as they are those of the mean ε", "lowest_plasmon_eV": 12.98, "interband_onset_eV": null, "reflectance_percent": {"450 nm": 52, "550 nm": 52, "633 nm": 56, "650 nm": 56}, "permittivity_at_633_nm": {"ε1": -1.8, "ε2": 16}, "interband_ε2": {"0.5 eV": 36, "0.75 eV": 38, "1 eV": 32, "1.25 eV": 27, "1.5 eV": 22, "2 eV": 16, "3 eV": 9.1, "5 eV": 7.7}, "plasmonic_quality_−ε1/ε2_at_633_nm": 0.11, "colour_CIELAB": {"L*": 77, "a*": 4, "b*": 1, "C*": 4}, "sunlight_absorbed_by_an_opaque_piece_percent": 43, "daylight_through_a_10_nm_film_percent": 31, "width_of_hyperbolic_range_eV": 0.0, "absorption_of_a_small_sphere_in_water_um2_per_um3": {"400 to 700 nm": 21, "700 to 1350 nm": 5.9}, "mean_interband_ε2_from_800_to_2500_nm": 32}, "ground_state": {"method": "r²SCAN", "program": "dft", "energy_above_hull_meV_per_atom": 118, "magnetic_order": "none"}, "notes_on_the_results": {"notes": ["The free electrons' plasma energy is 3.89 eV (3.8 across c and 4.0 along c). The mean ε₁ first rises through zero at 4.12 eV, but with an ε₂ of 7.2 that is too damped to count as a plasmon. The lowest zero that is sharp, or has little loss, is the plasmon at 12.98 eV.", "Up to 8 eV, the mean ε₂ of the transitions between bands has a local peak of 40 at 0.6 eV. It is already over 1 at 0.3 eV, the lowest energy that is looked at, so no onset is given. A clear window, in which it stays under 1 just above the plasmon, is looked for only where the plasmon lies under 5 eV.", "At 633 nm, by axis, ε is −5.9 + 14i across c and 6.2 + 22i along c. Depending on the polarisation, it reflects 58% across c and 52% along c, a contrast of 6 points.", "Between 0.5 and 5 eV, a small sphere of it in water absorbs with its most prominent peak at 3.56 eV, where its cross-section for each volume is 55 μm² per μm³ and ε is −1.8 + 4.9i for the polarisation that absorbs most. By 5 eV that cross-section has risen further, to 69. The sphere's plasmon needs ε₁ near −3.5 and a small ε₂.", "From 2.34 eV to 3.56 eV, ε₁ is negative for one polarisation and positive for another, and that is the widest of several such stretches. But to count as hyperbolic it has to be larger in size than ε₂ in both, and no such range is 0.05 eV wide. Within that stretch it comes nearest at 3.00 eV, where ε is −4.1 + 7.8i across c and 2.6 + 12i along c."]}, "run_times": {"this_property": ["r²SCAN single point with independent-particle optics (5 atoms, 500 k-points, 71 bands, k·p interpolation between the k-points): 45 s on 4 vCPUs (Intel Xeon)."]}}